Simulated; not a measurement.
{"formula": "Ba2TmRuO6", "space_group": "Fm-3m", "property": "infrared spectrum", "method": {"name": "r²SCAN, from the harmonic vibrations at Γ and the Born charges, with those charges from Berry phases, and with the electronic permittivity in HSE06", "program": "our DFT code", "known_error": "In our tests of r²SCAN on 200 measured infrared and Raman lines of 41 crystals, half of the frequencies were within 1.6% and nine in ten within 7%, soft ones worst, but no intensity was compared with a measurement; none of those tests used our PAW files with 4f in the core or was on a magnet."}, "notes": ["In our tests HSE06's electronic permittivity was 5% below the measured one in MnO, and 7 to 25% below PBEsol+U's in four oxides.", "By symmetry, the optical modes are A1g + Eg + 2T2g, seen in Raman spectra alone; 4T1u, seen in infrared spectra alone; and T1g + T2u, seen in neither.", "Only a few kinds of bond are examined in naming a mode's motion, so it may also stretch others.", "The magnetic order has less symmetry than the atoms, and the modes are averaged over its domains, so any splitting that it causes is left out.", "The lines are at their harmonic, transverse frequencies. Stability away from Γ wasn't calculated. Intensities are areas, averaged over directions and for a mole of the formula as it's written. A relative one has the largest as 100, and is null where symmetry forbids the line. Only the main shares of the kinetic energy are given.", "The remaining notes are on the crystal's structure and ground state.", "Tm is calculated as trivalent, with its 4f electrons held in the core, so their moment and levels are left out. Its PAW file is pslibrary's, regenerated with an added f projector that was set by agreement with VASP.", "Tm's empty 4f level may really lie below the conduction band, and narrow the gap.", "r²SCAN can choose the wrong magnetic order, or give one to a crystal that really has none."], "caution": "The crystal's structure or ground state is in some doubt; see the notes after the results.", "structure": {"cell": {"a": 8.291}, "sites": [["Ba", "8c", 0.25, 0.25, 0.25], ["Tm", "4a", 0, 0, 0], ["Ru", "4b", 0.5, 0.5, 0.5], ["O", "24e", 0.2637, 0, 0]], "relaxed_in": "r²SCAN", "starting_structure": "a calculated one from the Materials Project"}, "values": {"infrared_active_lines": 4, "strongest_line_cm-1": 535, "its_intensity_km_per_mol": 6415, "total_intensity_km_per_mol": 12591, "highest_polar_longitudinal_frequency_cm-1": 716, "lines": [{"frequency_cm-1": 96, "symmetry": "T1g", "relative_intensity": null, "raman_active": false, "kinetic_energy": "O 100%"}, {"frequency_cm-1": 109, "symmetry": "T2g", "relative_intensity": null, "raman_active": true, "kinetic_energy": "Ba 100%"}, {"frequency_cm-1": 116, "symmetry": "T1u", "relative_intensity": 8, "raman_active": false, "kinetic_energy": "Ba 57%, Tm 20%"}, {"frequency_cm-1": 192, "symmetry": "T1u", "relative_intensity": 45, "raman_active": false, "kinetic_energy": "Tm 51%, O 35%"}, {"frequency_cm-1": 266, "symmetry": "T2u", "relative_intensity": null, "raman_active": false, "kinetic_energy": "O 100%"}, {"frequency_cm-1": 351, "symmetry": "T1u", "relative_intensity": 43, "raman_active": false, "kinetic_energy": "Ru 53%, O 45%"}, {"frequency_cm-1": 372, "symmetry": "T2g", "relative_intensity": null, "raman_active": true, "kinetic_energy": "O 100%"}, {"frequency_cm-1": 535, "symmetry": "T1u", "relative_intensity": 100, "raman_active": false, "kinetic_energy": "O 93%", "motion": "stretches Ru–O"}, {"frequency_cm-1": 562, "symmetry": "Eg", "relative_intensity": null, "raman_active": true, "kinetic_energy": "O 100%", "motion": "stretches Ru–O"}, {"frequency_cm-1": 774, "symmetry": "A1g", "relative_intensity": null, "raman_active": true, "kinetic_energy": "O 100%", "motion": "stretches Ru–O"}]}, "ground_state": {"method": "r²SCAN", "program": "our DFT code", "energy_above_hull_meV_per_atom": 0, "magnetic_order_without_4f_moments": "antiferromagnetic"}, "notes_on_the_results": {"notes": ["The Born charges, as means over directions and each element's atoms, are 2.73 for Ba, 5.50 for Tm, 5.87 for Ru and −2.80 for O. A line's dipole needn't follow from the mean Born charges, since their principal values run from −4.77 to −1.82 for O. A flat surface's strongest phonon polariton, at which the permittivity is −1, lies at 685 cm⁻¹.", "The remaining notes are on the crystal's structure and ground state.", "Without a U, the gap in r²SCAN of a compound with moments on an open d shell can be several times too narrow.", "The ground state leaves out spin–orbit coupling, which is strong on Ru, and can change or remove the moments, and with them the order and any gap."]}, "run_times": {"this_property": ["Our DFT code, r²SCAN finite-difference Γ-point phonons with their ground state (20 atoms, 96 k-points, spin-polarised): 8.4 min on 16 vCPUs (AMD EPYC).", "Our DFT code, r²SCAN single point with Berry-phase polarisation, 13 runs (20 atoms, 245 k-points, spin-polarised): 12 to 67 s each on 16 vCPUs (AMD EPYC), summing to 6.4 min.", "Our DFT code, HSE06 single point (20 atoms, 36 k-points, spin-polarised): 4.0 min on 16 vCPUs (AMD EPYC).", "Our DFT code, HSE06 DFPT permittivity and Born charges with their ground state (20 atoms, 36 k-points, 144-point k-mesh for the field's response in a reduced basis, 2×2×2 k-mesh for the exact exchange in that response, spin-polarised): 59 min on 32 vCPUs (Intel Xeon).", "Together these used 37 vCPU-hours."]}}